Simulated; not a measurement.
{"formula": "NiCu2Zn6", "space_group": "P-3m1", "property": "electric field gradients and quadrupole couplings", "method": {"name": "r²SCAN", "program": "our DFT code", "known_error": "In our tests on 74 crystals, 83 quadrupole couplings of various elements lay typically 10% from the measured ones, and within 25% four times in five, though small ones can be far off."}, "notes": ["The gradients are for atoms at rest. Vzz is the tensor's principal value of largest size. A coupling is the size of eQVzz/h, for the isotope's tabulated quadrupole moment Q (Stone, IAEA, INDC(NDS)-0833, 2021). A site's number counts its element's sites in the structure's order.", "The gradient at Ni is less sure than the known error says. In our repeats of gradients over 0.3 × 10²¹ V/m² that passed our other checks, our DFT code's and VASP's sizes differed by over a quarter at 17 of 48 sites of Ni and 12 of 44 of Ir, against 4% of all others."], "caution": "Some of these results are doubtful; see the notes after them.", "structure": {"cell": {"a": 4.144, "c": 7.709}, "sites": [["Ni", "1a", 0, 0, 0], ["Cu", "2d", "1/3", "2/3", 0.2178], ["Zn", "2c", 0, 0, 0.3185], ["Zn", "2d", "1/3", "2/3", 0.5526], ["Zn", "2d", "1/3", "2/3", 0.8964]], "relaxed_in": "r²SCAN", "starting_structure": "a calculated one from the Alexandria database"}, "values": {"sites": {"Ni": {"Vzz_1e21_V_per_m2": -0.82, "asymmetry": 0.0, "isotope": "61Ni", "quadrupole_coupling_size_MHz": 3.22, "highest_NQR_line_MHz": 1.61}, "Cu": {"Vzz_1e21_V_per_m2": 0.07, "asymmetry": 0.0, "Vzz_axis": "along c (towards a neighbouring Zn)", "isotope": "63Cu", "quadrupole_coupling_size_MHz": 0.367, "highest_NQR_line_MHz": 0.183}, "Zn1": {"Vzz_1e21_V_per_m2": -0.81, "asymmetry": 0.0, "isotope": "67Zn", "quadrupole_coupling_size_MHz": 2.39, "highest_NQR_line_MHz": 0.716}, "Zn2": {"Vzz_1e21_V_per_m2": null}, "Zn3": {"Vzz_1e21_V_per_m2": 2.16, "asymmetry": 0.0, "isotope": "67Zn", "quadrupole_coupling_size_MHz": 6.38, "highest_NQR_line_MHz": 1.91}}}, "ground_state": {"method": "r²SCAN", "program": "our DFT code", "energy_above_hull_meV_per_atom": 62, "magnetic_order": "none"}, "notes_on_the_results": {"notes": ["In 10²¹ V/m², Vzz comes out as −0.2 (asymmetry 0.00) at Zn2. That isn't given as a value, since it changes much with the k-points.", "At Cu, a coarser mesh of k-points changes the gradient by 52%.", "By Löwdin's projections, Cu's d orbitals hold 9.82 electrons, and dxy + dx²−y² − (dxz + dyz)/2 − dz² is 0.00, with z along the axis of Vzz. These counts move charge from anions to cations, so they compare only between sites with like neighbours, and to about 0.03 electron. A positive imbalance makes Vzz more positive, but uneven p orbitals, which aren't counted, often outweigh it.", "At Ni, Zn1 and Zn3, a coarser mesh of k-points may change the gradient by up to a quarter, or by 0.04 × 10²¹ V/m² where it is small."]}, "run_times": {"this_property": ["Our DFT code, r²SCAN single point with electric field gradients, 2 runs (9 atoms): 19 s (1,944 k-points) and 25 s (4,400 k-points) on 16 vCPUs (Intel Xeon).", "Our DFT code, r²SCAN single point (9 atoms, 972 k-points): 43 s on 4 vCPUs (Intel Xeon).", "Together these used 15 vCPU-minutes."]}}